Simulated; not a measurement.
{"formula": "InSe", "space_group": "P6_3/mmc", "property": "point defect", "of": {"defect": "N on Se's site"}, "method": {"name": "r²SCAN+rVV10 supercell at one k-point, searched from several starting structures in PBEsol, corrected for its size, and set against HSE06's band edges", "program": "VASP 6.6.1, with our DFT code for the band edges and the permittivity, and pydefect 0.10.1 for the correction", "known_error": "Twenty-four acceptors' levels were 0.26 eV from measured ones on average, and mostly too deep; formation energies were 0.5 eV off for Schottky and Frenkel pairs, nearly all in halides, and a like calculation of neutral oxygen vacancies was 0.8 eV off."}, "notes": ["Charges from +1 to −1 were calculated, in a supercell of 56 atoms whose images lie 10.6 Å apart. There, at one mean-value k-point, away from Γ, VASP relaxed seven defect structures with PBEsol, and then, with r²SCAN+rVV10, the best at each charge that the defect held. A relaxation stops, often at its first step in the second functional, once it is predicted to gain under 4 meV more in the first or 8 meV in the second, and that gain is counted. One that runs out of steps may have up to 50 meV left. The size correction (after Kumagai and Oba) uses a static permittivity of 7.4 to 10.5 by axis.", "N₂ is taken as no richer than at 1000 K and 1 bar, and all else is at 0 K."], "caution": "Some of these results are doubtful; see the notes after them.", "structure": {"cell": {"a": 4.017, "c": 16.931}, "sites": [["In", "4f", "1/3", "2/3", 0.1677], ["Se", "4f", "1/3", "2/3", 0.5928]], "relaxed_in": "r²SCAN+rVV10", "starting_structure": "a calculated one from the Materials Project"}, "values": {"host_band_gap_eV": 1.2, "stable_charges": [0, -1], "transition_levels": [{"charges": "0/-1", "above_valence_band_eV": 0.4, "below_conduction_band_eV": 0.8}], "formation_energy_with_fermi_level_at_valence_band_top_eV": {"+1": 3.32, "0": 2.53, "-1": 2.93}, "formation_energy_with_fermi_level_in_mid_gap_eV": 2.33, "growth_for_these_energies": {"favours_the_defect": "most", "chemical_potentials_from_elements_at_0_K_eV": {"N": -1.03, "Se": -1.31}, "in_equilibrium_with": ["elemental In", "N₂ gas at 1000 K and 1 bar"]}, "unpaired_electrons": {"0": 1, "-1": 0}, "capture_of_a_carrier": {"charge_before": 0, "captures": "electron", "zero_phonon_line_eV": 0.8, "relaxation_energy_eV": 0.23, "mean_phonon_energy_meV": 20, "huang_rhys_factor": 11.6, "classical_barrier_to_nonradiative_capture_eV": 0.35, "emission_peak_if_radiative_eV": 0.57, "emission_width_at_300_K_eV": 0.26}}, "ground_state": {"method": "r²SCAN+rVV10", "program": "our DFT code", "energy_above_hull_meV_per_atom": 0, "magnetic_order": "none"}, "notes_on_the_results": {"notes": ["Aligned by the mean electrostatic potential, HSE06's valence-band top lies 0.18 eV below r²SCAN+rVV10's, and its conduction-band bottom 0.17 eV above r²SCAN+rVV10's, whose gap is 0.84 eV with the supercell's settings. Unless it is said below, a deep level stays put while those edges move, so its depth changes by that edge's shift.", "At a charge of −1, it has 3 In at 2.14 Å, where Se had 3 In at 2.64 Å, and lies 0.4 Å off the site. At a charge of 0, with one unpaired electron and 63% of the atoms' spin on one N, it has 3 In at 2.16 Å, where Se had 3 In at 2.64 Å, and lies 0.7 Å off the site.", "At a charge of 0 the defect can capture an electron from the conduction-band bottom, which frees 0.80 eV. The atoms then move, by 2.5 amu^½ Å in mass-weighted distance, and give 0.23 eV to phonons, so the emission peaks at 0.57 eV. Of that relaxation, 0.07 eV is the correction for the cell's size, mostly for the ions' polarisation beyond it. The motion and its forces are only those within the cell. By the forces that set off that motion, the phonons' mean energy is 20 meV, and so the Huang–Rhys factor is 12. That makes the band 0.16 eV wide at half its height in the cold, and 0.26 eV at 300 K. The two states' parabolas cross 0.35 eV up, which is the classical barrier to capture without light. Any error in HSE06's gap passes into these energies. Stiff modes rule the phonons' mean energy, so the Huang–Rhys factor is a lower bound. In our tests in GaN, this method's emission peaks were 0.15 to 0.9 eV too low.", "At a charge of +1 at least one starting structure didn't settle, or rearranged the whole cell, and is left out.", "At a charge of +1, where it isn't stable, the last carriers may be the band's own, which only so small a cell holds near the defect. Only the nearest neighbours are listed, so longer bonds may be left out.", "The remaining notes are on the crystal's structure and ground state.", "At its size, the gap in r²SCAN+rVV10 is typically 20 to 40% too narrow, by our tests, and can be under half the real one."]}, "run_times": {"this_property": ["Our DFT code, r²SCAN single point, 2 runs (8 atoms): 5 s (72 k-points) and 9 s (243 k-points) on 4 vCPUs (Intel Xeon 6975P-C).", "Our DFT code, r²SCAN single point with band energies, 3 runs (8 atoms): from 6 s (98 k-points, bands at 4 k-points) to 9 s (128 k-points, bands at 78 k-points) on 4 vCPUs, summing to 23 s.", "Our DFT code, HSE06 single point (8 atoms, 98 k-points): 26 s on 16 vCPUs (AMD EPYC).", "Our DFT code, r²SCAN DFPT Γ-point phonons, permittivity and Born charges with their ground state (8 atoms, 128 k-points, 128-point k-mesh for the density and further k-points of its own for the field's response): 24 s on 16 vCPUs (AMD EPYC).", "pydefect, finite-size charge corrections, 8 runs: 2 to 3 s each on 4 vCPUs (AMD EPYC), summing to 20 s.", "Its runs, timed or not, include those on the perfect crystal, and any on an element, but not those behind its hull of competing phases."]}}